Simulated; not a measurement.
{"formula": "Sc3Co7Ga2", "space_group": "R-3m", "property": "altermagnetism and spin splitting", "method": {"name": "r²SCAN", "program": "dft", "known_error": "Its classing of a given order agreed with a second analysis for all 137 antiferromagnets in our tests, so it is as sure as the calculated order and structure."}, "notes": ["The remaining notes are on the crystal's structure and ground state.", "r²SCAN puts the magnetic metals Cr, Fe and Co too low in energy beside many of their compounds, so one that has been made can seem unstable, most of all where that element is among its competing phases.", "r²SCAN can give a metal moments that are too large, or that the real one lacks, and can choose the wrong order."], "values": {"is_altermagnet": false, "largest_spin_moment_within_a_sphere_μB": 1.86}, "structure": {"cell": {"a": 4.98, "c": 23.127}, "sites": [["Sc", "3a", 0, 0, 0], ["Sc", "6c", 0, 0, 0.1406], ["Co", "3b", 0, 0, 0.5], ["Co", "18h", 0.1655, 0.8345, 0.2481], ["Ga", "6c", 0, 0, 0.333]], "relaxed_in": "r²SCAN", "starting_structure": "a calculated one from the Alexandria database"}, "ground_state": {"method": "r²SCAN", "program": "dft", "energy_above_hull_meV_per_atom": 40, "magnetic_order": "antiferromagnetic"}, "notes_on_the_results": {"notes": ["In the calculated order, spins are parallel out to 2.51 Å, and opposed in all of the Co2–Co2 pairs at 3.94 Å and in none at 4.04 Å. An element's sites are numbered as they come in the structure. The real crystal's pattern can be another.", "It isn't an altermagnet, since a translation takes one spin's atoms to the other's, which makes the two spins' bands the same at every k-point. None of the orders that were searched is one."]}}